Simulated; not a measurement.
{"material": "HfO2 with Mg on 3.12% of the cation sites and compensating vacancies on 1.56% of the O sites, as a (111) film at +2% biaxial strain", "wanted": "its permittivity, stiffness and piezoelectric constants", "series": ["Fluorite oxides with 1 Mg on cation sites and 1 anion vacancy, in a cell of 32 formula units, as a (111) film at +2% strain: the host changes", "HfO2 with 1 X on cation sites and 1 anion vacancy, in a cell of 32 formula units, as a (111) film at +2% strain: the element X changes", "HfO2 with 1 Mg on cation sites and 1 anion vacancy, in a cell of 32 formula units, as a (111) film: the strain changes", "HfO2 with n Mg on cation sites and n anion vacancies, in a cell of 32 formula units, as a (111) film at +2% strain: the number n changes"], "method": "Plane-wave PAW DFT in our DFT code, at 0 K, in a neutral periodic cell of 32 formula units, Hf31MgO63, with a smooth cutoff centred at 570 eV (510 in HSE06). Structures were searched with the learned potential PET-MAD, and relaxed on the forces of r²SCAN+rVV10. The cations are in one fixed quasi-random arrangement. Vacancies and guest anions are on the lowest sites that a search of each stress-free phase found. The search for the tetragonal phase leans against forms in which Hf and Zr lose their eighth bond, so such a form can lie lower. The film is a bulk cell with no surfaces, whose plane is held at this strain from the same composition's stress-free polar phase (positive is tensile). It can stretch and shear out of that plane. The other phases are clamped to that plane, each in the lowest of the orientations that fit it best. One that wasn't found may last in an orientation that fits less well. Values in r²SCAN, PBEsol and LDA are each relaxed again in that functional, on its own lattice. Gaps are between the last filled and the first empty level on four k-points that include Γ, after a search for lower electronic states, and HSE06's are on the r²SCAN+rVV10 structures. Optical permittivities and Born charges are by perturbation theory, on k-points that our DFT code refines. The ions' harmonic response, the stiffness and the Berry phases are by finite differences on the k-point (¼, ¼, ¼).", "definitions": "Permittivities are relative and at fixed strain, stiffnesses are at fixed field, and piezoelectric constants are the proper ones. All are those of one domain, with no part from moving walls, hopping defects or a change of phase. Axes 1, 2 and 3 are x, y and z, which lie along or near each cell's a, b and c. In the polar phase a is the long axis, and c points along the polarisation as counted from the fluorite structure. The tetragonal phase has a cell like the fluorite's, and its fourfold axis is that of its largest shift, which is usually a. d33f is along the normal of the film, with the plane across it clamped. A mean is a third of the trace. Stiffnesses are the slopes of the stress in the strained state, and C13 is that of σ3. The effective polar frequency is that at which one vibration with all the Born charges' strength would give the ions' part of the permittivity. The shifts are means along axis 3, for a field or a strain along it, and linearity is tested only there. Coordinations are Hoppe's effective ones.", "known_errors": ["Mean errors of r²SCAN+rVV10 against measurements at room temperature, with marks that were set beforehand: monoclinic and polar fluorites' static permittivity, 17% on 4 values (mark 25%); bulk yttria-stabilised zirconia's static permittivity, 21% on 4 values (mark 20%) and 44% on 1 change with doping, which misses; doped tetragonal and cubic films' static permittivity, 41% on 6 values (mark 25%), which misses; yttria-stabilised zirconia's optical permittivity, 9% on 1 value (mark 10%).", "For HfO2 and its alloys alone, the sizes were off by these amounts: static permittivity −31 to +145% (8 values).", "For ZrO2 and its alloys alone, the sizes were off by these amounts: static permittivity −11 to +27% (6 values); optical permittivity +9% (1 value).", "Laboratories differ by up to about half on these permittivities. Stiffnesses, piezoelectric constants, strained films and uncompensated vacancies weren't checked against measurements.", "Against denser k-meshes, in one or two doped cells, the semilocal permittivities, stiffnesses and e33 moved by 0.2% at most, and the shears' e by under 2%, but the one k-point splits tetragonal HfO2's two equal principal values by up to 6%.", "In 16 polar cells VASP, along our DFT code's patterns of shifts, differed on average by 2.9% in the ions' part of ε33, 3.7% in e33 and 0.6% in C33.", "In 3 doped hafnias, the standard deviation between two or three quasi-random arrangements was 0 to 2% in the monoclinic phase's mean static permittivity, 1 to 5% in the polar one's, 18 to 39% in the tetragonal one's and 7 to 43% in e33.", "In 5 doped zirconias, the standard deviation between two or three quasi-random arrangements was 0 to 1% in the monoclinic phase's mean static permittivity, 1 to 10% in the polar one's, 2 to 7% in the tetragonal one's and 3 to 32% in e33."], "doubts": ["Some of these results are doubtful; see the notes after them."], "phases": {"polar orthorhombic (Pca2₁)": {"mean_static_permittivity": {"r²SCAN+rVV10": 23.1, "r²SCAN": 24.1, "PBEsol": 24.6, "LDA": 23.2}, "static_permittivity_normal_to_the_film": {"r²SCAN+rVV10": 21.6, "r²SCAN": 22.2, "PBEsol": 23.0, "LDA": 22.2}, "static_permittivity_11_22_33": {"r²SCAN+rVV10": [19.6, 25.0, 24.6], "r²SCAN": [20.0, 26.3, 26.0], "PBEsol": [21.0, 27.0, 25.8], "LDA": [20.1, 25.4, 24.0]}, "mean_optical_permittivity": {"r²SCAN+rVV10": 4.65, "r²SCAN": 4.62, "PBEsol": 5.05, "LDA": 5.07}, "e33_C_per_m2": {"r²SCAN+rVV10": -1.25, "r²SCAN": -1.37, "PBEsol": -1.2, "LDA": -1.17}, "e31_C_per_m2": {"r²SCAN+rVV10": -2.25, "r²SCAN": -2.95, "PBEsol": -2.22, "LDA": -1.56}, "e32_C_per_m2": {"r²SCAN+rVV10": -1.58, "r²SCAN": -1.74, "PBEsol": -1.55, "LDA": -1.39}, "e15_C_per_m2": {"r²SCAN+rVV10": -0.38, "r²SCAN": -0.5, "PBEsol": -0.38, "LDA": -0.23}, "e24_C_per_m2": {"r²SCAN+rVV10": 0.61, "r²SCAN": 0.53, "PBEsol": 0.65, "LDA": 0.77}, "d33f_pm_per_V": {"r²SCAN+rVV10": -0.03, "r²SCAN": -0.76, "PBEsol": 0.06, "LDA": 0.95}, "C11_C22_C33_GPa": {"r²SCAN+rVV10": [301, 383, 388], "r²SCAN": [254, 375, 380], "PBEsol": [289, 365, 370], "LDA": [338, 388, 390]}, "C23_C13_C12_GPa": {"r²SCAN+rVV10": [116, 79, 106], "r²SCAN": [109, 59, 86], "PBEsol": [112, 79, 103], "LDA": [124, 101, 127]}, "C44_C55_C66_GPa": {"r²SCAN+rVV10": [82, 68, 110], "r²SCAN": [80, 58, 104], "PBEsol": [76, 63, 103], "LDA": [80, 73, 113]}, "gap_eV": {"r²SCAN+rVV10": 4.2, "r²SCAN": 4.3, "PBEsol": 3.77, "LDA": 3.73, "HSE06": 5.37}, "lattice_constants_A": {"r²SCAN+rVV10": [5.274, 5.06, 5.083], "r²SCAN": [5.295, 5.072, 5.098], "PBEsol": [5.271, 5.06, 5.081], "LDA": [5.22, 5.02, 5.036]}, "what_explains_them_in_r²SCAN+rVV10": {"angles_deg": [91.5, 91.4, 91.2], "volume_per_cation_site_A3": 33.88, "density_g_per_cm3": 10.055, "by_element": {"Mg": {"coordination": 5.4, "bond_A": 2.121, "bader_charge_e": 1.77, "mean_born_charge_e": 2.26, "shift_against_O_pm_per_MV_per_cm": 1.14, "shift_against_O_pm_per_percent_of_strain": -2.22}, "Hf": {"coordination": 6.6, "bond_A": 2.137, "bader_charge_e": 2.73, "mean_born_charge_e": 5.16, "shift_against_O_pm_per_MV_per_cm": 0.84, "shift_against_O_pm_per_percent_of_strain": -0.92}, "O": {"coordination": 3.4, "bond_A": 2.137, "bader_charge_e": -1.37, "mean_born_charge_e": -2.58}}, "mean_stress_in_the_plane_GPa": 7.0, "anions'_mean_polar_shift_A": 0.252, "vacancies'_and_guest_anions'_sites": [{"what": "anion vacancy", "bonded_sites": ["Hf", "Hf", "Mg"], "nearest_dopant_A": 2.0}], "effective_polar_frequency_per_cm": 285, "ions'_part_of_the_permittivity_33": {"linear": 20.0, "between fields of ±1 MV/cm": 20.0}, "with_the_ions_clamped": {"e33_C_per_m2": 0.57, "C33_GPa": 431}, "ions'_part_of_e33_C_per_m2": {"linear": -1.81, "between strains of ±0.5%": -1.82}}}, "tetragonal (P4₂/nmc)": {"orientation": "It has its fourfold axis at about 55° to the film's normal.", "mean_static_permittivity": {"r²SCAN+rVV10": 33.2, "PBEsol": 33.5, "LDA": 30.3}, "static_permittivity_normal_to_the_film": {"r²SCAN+rVV10": 28.4, "PBEsol": 29.3, "LDA": 26.6}, "static_permittivity's_principal_values": {"r²SCAN+rVV10": [17.9, 28.9, 52.7], "PBEsol": [19.0, 29.7, 51.8], "LDA": [18.8, 28.0, 44.2]}, "mean_optical_permittivity": {"r²SCAN+rVV10": 4.62, "PBEsol": 5.0, "LDA": 5.04}, "gap_eV": {"r²SCAN+rVV10": 4.58, "PBEsol": 4.1, "LDA": 4.07, "HSE06": 5.74}, "lattice_constants_A": {"r²SCAN+rVV10": [5.215, 5.086, 5.076], "PBEsol": [5.209, 5.086, 5.075], "LDA": [5.154, 5.044, 5.032]}, "share_of_Hf_and_Zr_with_eight_bonds_of_those_that_vacancies_allow": {"r²SCAN+rVV10": 0.33, "PBEsol": 0.33, "LDA": 0.37}, "no_value": {"r²SCAN": "It distorted past our own limits for counting it as that phase. It ended 0.34 Å rms from the pure tetragonal phase, with 0 atoms over 0.7 Å from its sites, and 39% of the way to the polar phase."}, "what_explains_them_in_r²SCAN+rVV10": {"angles_deg": [91.2, 92.2, 91.6], "volume_per_cation_site_A3": 33.61, "density_g_per_cm3": 10.138, "by_element": {"Mg": {"coordination": 4.7, "bond_A": 2.076, "bader_charge_e": 1.77, "mean_born_charge_e": 2.27, "shift_against_O_pm_per_MV_per_cm": 3.13}, "Hf": {"coordination": 6.5, "bond_A": 2.128, "bader_charge_e": 2.73, "mean_born_charge_e": 5.16, "shift_against_O_pm_per_MV_per_cm": 2.58}, "O": {"coordination": 3.3, "bond_A": 2.128, "bader_charge_e": -1.37, "mean_born_charge_e": -2.57}}, "mean_stress_in_the_plane_GPa": 2.2, "anions'_mean_tetragonal_shift_along_a_b_c_A": [0.3, 0.02, 0.01], "vacancies'_and_guest_anions'_sites": [{"what": "anion vacancy", "bonded_sites": ["Hf", "Hf", "Hf", "Mg"], "nearest_dopant_A": 2.1}], "effective_polar_frequency_per_cm": 229, "ions'_part_of_the_permittivity_33": {"linear": 46.2, "between fields of ±1 MV/cm": 60.4}}}, "monoclinic (P2₁/c)": {"orientation": "It has its long axis (when stress-free) at about 55° to the film's normal, its twofold axis at about 55° to the film's normal and the normal within its obtuse angle.", "mean_static_permittivity": {"r²SCAN+rVV10": 18.0, "r²SCAN": 18.4, "PBEsol": 19.0, "LDA": 18.1}, "static_permittivity_normal_to_the_film": {"r²SCAN+rVV10": 19.2, "r²SCAN": 19.5, "PBEsol": 20.0, "LDA": 19.1}, "static_permittivity's_principal_values": {"r²SCAN+rVV10": [15.3, 19.1, 19.7], "r²SCAN": [15.3, 19.7, 20.2], "PBEsol": [15.8, 20.3, 20.8], "LDA": [15.3, 19.2, 19.9]}, "mean_optical_permittivity": {"r²SCAN+rVV10": 4.64, "r²SCAN": 4.61, "PBEsol": 5.03, "LDA": 5.06}, "gap_eV": {"r²SCAN+rVV10": 4.29, "r²SCAN": 4.4, "PBEsol": 3.84, "LDA": 3.77, "HSE06": 5.47}, "lattice_constants_A": {"r²SCAN+rVV10": [5.093, 5.296, 4.939], "r²SCAN": [5.114, 5.307, 4.953], "PBEsol": [5.092, 5.299, 4.934], "LDA": [5.041, 5.259, 4.892]}, "what_explains_them_in_r²SCAN+rVV10": {"angles_deg": [90.3, 95.3, 90.6], "volume_per_cation_site_A3": 33.16, "density_g_per_cm3": 10.274, "by_element": {"Mg": {"coordination": 5.8, "bond_A": 2.111, "bader_charge_e": 1.77, "mean_born_charge_e": 2.28, "shift_against_O_pm_per_MV_per_cm": 0.5}, "Hf": {"coordination": 6.6, "bond_A": 2.121, "bader_charge_e": 2.72, "mean_born_charge_e": 5.12, "shift_against_O_pm_per_MV_per_cm": 0.52}, "O": {"coordination": 3.4, "bond_A": 2.119, "bader_charge_e": -1.36, "mean_born_charge_e": -2.56}}, "mean_stress_in_the_plane_GPa": -2.2, "vacancies'_and_guest_anions'_sites": [{"what": "anion vacancy", "bonded_sites": ["Hf", "Hf", "Mg"], "nearest_dopant_A": 2.0}], "effective_polar_frequency_per_cm": 339, "ions'_part_of_the_permittivity_33": {"linear": 14.2, "between fields of ±1 MV/cm": 14.2}}}}, "changes": {"from": "HfO2 with Mg on 3.12% of the cation sites and compensating vacancies on 1.56% of the O sites, as a (111) film at 0% biaxial strain", "the polar phase's static permittivity normal to the film": {"r²SCAN+rVV10": 0.6, "r²SCAN": 0.5, "PBEsol": 0.6, "LDA": 1.0, "methods_agree_on_the_sign": "yes"}, "the polar phase's e33, in C/m²": {"r²SCAN+rVV10": 0.02, "r²SCAN": -0.2, "PBEsol": 0.02, "LDA": 0.17, "methods_agree_on_the_sign": "no"}, "the polar phase's d33 with its plane clamped, in pm/V": {"r²SCAN+rVV10": 1.53, "r²SCAN": 1.13, "PBEsol": 1.61, "LDA": 2.13, "methods_agree_on_the_sign": "yes"}, "the tetragonal phase's static permittivity normal to the film, with its fourfold axis at about 55° to the film's normal": {"r²SCAN+rVV10": -2.7, "PBEsol": -4.4, "LDA": -4.5, "methods_agree_on_the_sign": "yes", "note": "In at least one method the other case's tetragonal cell is far from its pure phase."}}, "r²SCAN+rVV10_structure_of_the_polar_phase": {"cell_A": [[10.546, -0.112, -0.146], [-0.109, 10.119, -0.146], [-0.109, -0.112, 10.165]], "fractional_positions": {"Mg": "0.9707 0.9732 0.9868", "Hf": "0.9833 0.9898 0.5037; 0.0142 0.7611 0.7529; 0.0145 0.7603 0.2474; 0.9828 0.4893 0.9966; 0.9820 0.4949 0.5046; 0.0145 0.2562 0.7487; 0.0066 0.2657 0.2641; 0.7695 0.9935 0.7522; 0.7733 0.9938 0.2471; 0.7358 0.7598 0.0015; 0.7335 0.7599 0.5008; 0.7654 0.4930 0.7514; 0.7669 0.4969 0.2492; 0.7385 0.2540 0.0023; 0.7333 0.2559 0.5011; 0.4840 0.9879 0.0015; 0.4824 0.9891 0.5016; 0.5162 0.7580 0.7481; 0.5151 0.7594 0.2505; 0.4894 0.4937 0.9987; 0.4826 0.4898 0.4983; 0.5171 0.2573 0.7477; 0.5176 0.2562 0.2486; 0.2635 0.9902 0.7555; 0.2635 0.9924 0.2532; 0.2319 0.7603 0.0019; 0.2327 0.7580 0.5010; 0.2662 0.4977 0.7479; 0.2658 0.4930 0.2457; 0.2525 0.2626 0.9896; 0.2348 0.2569 0.5001", "O": "0.8596 0.8515 0.8702; 0.8846 0.8574 0.6249; 0.8628 0.8597 0.3759; 0.8804 0.8508 0.1267; 0.9338 0.5907 0.8244; 0.8166 0.5930 0.5736; 0.9324 0.5946 0.3265; 0.8167 0.5897 0.0698; 0.8629 0.3555 0.8755; 0.8847 0.3584 0.6260; 0.8622 0.3584 0.3760; 0.8909 0.3614 0.1279; 0.9324 0.0946 0.8203; 0.8171 0.0920 0.5734; 0.9336 0.0952 0.3316; 0.8381 0.1025 0.0821; 0.6125 0.8936 0.8776; 0.6341 0.8939 0.6264; 0.6127 0.8931 0.3777; 0.6346 0.8971 0.1256; 0.6804 0.6571 0.8213; 0.5675 0.6592 0.5703; 0.6811 0.6594 0.3211; 0.5688 0.6609 0.0744; 0.6156 0.3934 0.8748; 0.6346 0.3932 0.6244; 0.6131 0.3934 0.3754; 0.6398 0.3915 0.1242; 0.6805 0.1566 0.8247; 0.5689 0.1580 0.5730; 0.6830 0.1582 0.3210; 0.5710 0.1563 0.0731; 0.3632 0.8572 0.8765; 0.3834 0.8587 0.6276; 0.3623 0.8567 0.3761; 0.3854 0.8586 0.1264; 0.4339 0.5945 0.8239; 0.3183 0.5932 0.5728; 0.4311 0.5913 0.3210; 0.3156 0.5869 0.0695; 0.3682 0.3611 0.8690; 0.3860 0.3572 0.6223; 0.3596 0.3576 0.3707; 0.3935 0.3595 0.1211; 0.4288 0.0975 0.8303; 0.3168 0.0927 0.5750; 0.4318 0.0939 0.3258; 0.3079 0.0937 0.0748; 0.1157 0.8906 0.8788; 0.1330 0.8950 0.6274; 0.1132 0.8926 0.3792; 0.1367 0.8883 0.1307; 0.1809 0.6581 0.8225; 0.0692 0.6603 0.5752; 0.1830 0.6562 0.3232; 0.0726 0.6487 0.0787; 0.1177 0.3935 0.8775; 0.1358 0.3943 0.6245; 0.1112 0.3978 0.3770; 0.1360 0.3537 0.1244; 0.1788 0.1567 0.8281; 0.0691 0.1607 0.5724; 0.1751 0.1575 0.3187"}}, "notes_on_the_results": {"doubts": ["In every method the tetragonal cell has distorted with the cell's own period, and only 33 to 37% of the Hf and Zr that could have eight bonds keep them. That can halve its permittivity.", "The tetragonal phase's ions don't respond linearly to fields of ±1 MV/cm in r²SCAN+rVV10, so its linear values may hold only for much smaller ones."]}, "run_times": ["one phase's search with PET-MAD, and its r²SCAN+rVV10 relaxations in our DFT code, 3 runs (95 atoms): 520 to 894 s each on 4 vCPUs (AMD EPYC).", "one phase's search with PET-MAD, and its r²SCAN+rVV10 relaxations in our DFT code, 3 runs (95 atoms): 533 to 1,106 s each on 8 vCPUs (AMD EPYC).", "one phase's r²SCAN+rVV10 relaxations in our DFT code as a clamped film, with starts and steps from PET-MAD, 3 runs (95 atoms): 308 to 1,123 s each on 8 vCPUs (Intel Xeon).", "r²SCAN+rVV10 relaxations and responses to fields and strains, for 3 phases, in our DFT code (95 atoms): 3,933 s on 16 vCPUs (AMD EPYC).", "the phases relaxed again in r²SCAN, in our DFT code, with steps from PET-MAD (95 atoms): 796 s on 8 vCPUs (Intel Xeon).", "r²SCAN relaxations and responses to fields and strains, for 2 phases, in our DFT code (95 atoms): 1,997 s on 16 vCPUs (Intel Xeon).", "the phases relaxed again in PBEsol, in our DFT code, with steps from PET-MAD (95 atoms): 151 s on 8 vCPUs (AMD EPYC).", "PBEsol relaxations and responses to fields and strains, for 3 phases, in our DFT code (95 atoms): 2,503 s on 16 vCPUs (Intel Xeon).", "the phases relaxed again in LDA, in our DFT code, with steps from PET-MAD (95 atoms): 151 s on 8 vCPUs (AMD EPYC).", "LDA relaxations and responses to fields and strains, for 3 phases, in our DFT code (95 atoms): 1,778 s on 16 vCPUs (Intel Xeon).", "HSE06 single points in our DFT code, with a search for lower electronic states (95 atoms): 1,347 s on 16 vCPUs (Intel Xeon)."]}